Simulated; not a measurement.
{"formula": "SrSi7N10", "space_group": "Pc", "property": "point defect", "of": {"defect": "interstitial N"}, "method": {"name": "HSE06 supercell at one k-point, with the atoms held where r²SCAN left them after a search in PBEsol, and corrected for its size", "program": "VASP 6.6.1, with our DFT code for the band gap and the permittivities, and pydefect 0.10.1 for the correction"}, "notes": ["Charges from +3 to −3 were calculated, in a supercell of 72 atoms whose images lie 9.6 Å apart. There, at one mean-value k-point, away from Γ, VASP relaxed 24 defect structures with PBEsol, and then, with r²SCAN, the best at each charge that the defect held. A relaxation stops, often at its first step in the second functional, once it is predicted to gain under 4 meV more in the first or 8 meV in the second, and that gain is counted. One that runs out of steps may have up to 50 meV left. The size correction (after Kumagai and Oba) uses a static permittivity of 9 to 25 by axis.", "Each charge's spin was chosen at a k-point that splits degenerate levels, and in PBEsol unless another came close there, so a higher one may be the true one. Only its likeliest places were calculated, so a lower one may have been missed. Only the nearest neighbours are listed, so longer bonds may be left out.", "The remaining notes are on the crystal's structure and ground state.", "The gap in r²SCAN is typically 20 to 30% too narrow, by our tests."], "caution": "Some of these results are doubtful; see the notes after them.", "values": {"host_band_gap_eV": 5.32, "stable_charges": [2, 1, 0, -1, -3], "transition_levels": [{"charges": "+2/+1", "above_valence_band_eV": 1.06, "below_conduction_band_eV": 4.26}, {"charges": "+1/0", "above_valence_band_eV": 1.65, "below_conduction_band_eV": 3.67}, {"charges": "0/-1", "above_valence_band_eV": 2.79, "below_conduction_band_eV": 2.53}, {"charges": "-1/-3", "above_valence_band_eV": 3.62, "below_conduction_band_eV": 1.71}]}, "structure": {"cell": {"a": 6.835, "b": 6.729, "c": 9.61, "beta": 106.11}, "sites": [["Sr", "2a", 0.005, 0.0507, 0.0054], ["Si", "2a", 0.1015, 0.3761, 0.3556], ["Si", "2a", 0.2852, 0.3654, 0.6721], ["Si", "2a", 0.4121, 0.0258, 0.3372], ["Si", "2a", 0.467, 0.3708, 0.9773], ["Si", "2a", 0.5972, 0.0267, 0.649], ["Si", "2a", 0.6548, 0.3805, 0.2811], ["Si", "2a", 0.8419, 0.395, 0.5913], ["N", "2a", 0.0635, 0.3821, 0.532], ["N", "2a", 0.2037, 0.156, 0.3335], ["N", "2a", 0.2471, 0.416, 0.8405], ["N", "2a", 0.3827, 0.1317, 0.6879], ["N", "2a", 0.4524, 0.4619, 0.1411], ["N", "2a", 0.5043, 0.1175, 0.9931], ["N", "2a", 0.6319, 0.1298, 0.3006], ["N", "2a", 0.6644, 0.4986, 0.4406], ["N", "2a", 0.7952, 0.1659, 0.6437], ["N", "2a", 0.872, 0.422, 0.2263]], "relaxed_in": "r²SCAN", "starting_structure": "a calculated one from the Materials Project"}, "ground_state": {"method": "r²SCAN", "program": "our DFT code", "energy_above_hull_meV_per_atom": 16, "magnetic_order": "none"}, "notes_on_the_results": {"notes": ["VASP then ran HSE06 on seven of the defect's structures and on the perfect cell, with the atoms held. Those are the states that were stable in r²SCAN or might become so, and the hybrid hasn't tested any other charge. The valence-band top is the perfect cell's highest level, moved by r²SCAN's step from its k-point to the true top, and the gap of 5.3 eV is HSE06's by our DFT code.", "As the Fermi level rises through the gap, the defect's charge goes from +2 to +1, then 0, then −1, then −3. (+2/+1) lies 1.06 eV above the valence-band top and 4.26 eV below the conduction-band bottom. (+1/0) lies 1.65 eV above the valence-band top and 3.67 eV below the conduction-band bottom. (0/−1) lies 2.79 eV above the valence-band top and 2.53 eV below the conduction-band bottom. (−1/−3) lies 3.62 eV above the valence-band top and 1.71 eV below the conduction-band bottom. It takes more than one electron at once (negative U), and there the charge −2 lies 0.43 eV higher.", "Counting from the valence-band top, the study from r²SCAN's energies, in the same gap, has (+2/+1) at 1.19 eV; (+1/0) at 1.60 eV; (0/−1) at 2.85 eV; (−1/−3) at 3.58 eV.", "At a charge of −3, it has 3 Si at 1.75 to 1.94 Å, and one Si atom has moved 1.0 Å towards it. At a charge of −1, it has 1 N at 1.51 Å and 1 Si at 1.65 Å, and one N atom has moved 0.9 Å away from it. At a charge of 0, with one unpaired electron and 73% of the atoms' spin on one N, it has 1 N at 1.43 Å. At a charge of +1, it has 1 N at 1.28 Å. At a charge of +2, with one unpaired electron and 77% of the atoms' spin on one N, it has 1 N at 1.20 Å, and one Sr atom has moved 0.9 Å away from it.", "At a charge of +3, HSE06 leaves a force of 2.2 eV/Å, net of any in the perfect cell, on an atom of a localised state that misses being stable by 0.44 eV, so that state might gain up to some tenths of an eV by relaxing.", "HSE06 often makes so wide a gap too narrow, by a few tenths of an eV or, in the widest, by over 2 eV, so levels may lie further from one edge or both than is given, and one just inside the true gap may be missed."], "on_the_method": {"known_error": "This sort of defect wasn't checked systematically, but donors' levels deeper than 0.1 eV were 0.3 eV from measured ones on average, and anion vacancies' 0.5 eV."}}, "run_times": {"this_property": ["Our DFT code, r²SCAN single point (36 atoms, 24 k-points): 22 s on 4 vCPUs (AMD EPYC).", "Our DFT code, HSE06 single point with band energies (36 atoms, 12 k-points, bands at 1 k-point): 1.8 min on 16 vCPUs (AMD EPYC).", "Our DFT code, r²SCAN single point with band energies (36 atoms, 48 k-points, bands at 4 k-points): 13 s on 16 vCPUs (AMD EPYC).", "Our DFT code, r²SCAN DFPT Γ-point phonons, permittivity and Born charges with their ground state (36 atoms, 24 k-points, further k-points of its own for the field's response): 1.7 min on 16 vCPUs (AMD EPYC).", "pydefect, finite-size charge corrections, 34 runs: 2 to 4 s each on 4 vCPUs (AMD EPYC), summing to 95 s.", "Its runs, timed or not, include those on the perfect crystal, and the semilocal search for the defect's structures."]}}